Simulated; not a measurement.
{"formula": "Ti4GeC2S", "space_group": "P-6m2", "property": "relaxed structure and formation energy", "method": {"name": "r²SCAN", "program": "dft", "known_error": "On alloys and other crystals with few anions or none in our tests, it missed measured formation enthalpies by 0.05 eV per atom and volumes by 1.5% on average. Its competing phases and elements may have used any of our builds. Put on one zero, their energies agreed within 0.13 meV per atom in nine of ten, but about one magnetic run in fifty ended in another state."}, "notes": ["A learned potential took the relaxation's first steps, and DFT finished it. No distortion of lower symmetry was looked for, except any that an order of spins or orbitals brings, so the crystal may be unstable against one.", "The hull is built from a list of measured and predicted phases of these elements, in the same method. Most of those were relaxed by a learned potential and then loosely by DFT, which in a few left the potential's cell as it was.", "In our tests the cohesive energies of 22 transition metals missed by 0.4 eV per atom on average, and a compound carries its elements' errors in proportion.", "The states at the Fermi level are averaged over about 0.1 eV.", "A label such as Ti1 counts that element's sites, in the structure's order.", "Our list of phases has no other structure of this formula, so none was compared."], "structure": {"cell": {"a": 3.141, "c": 12.074}, "sites": [["Ti", "2g", 0, 0, 0.3592], ["Ti", "2h", "1/3", "2/3", 0.171], ["Ge", "1a", 0, 0, 0], ["C", "2i", "2/3", "1/3", 0.2636], ["S", "1d", "1/3", "2/3", 0.5]], "relaxed_in": "r²SCAN", "before_relaxation": {"source": "a calculated one from the Open Quantum Materials Database", "space_group": "P-6m2", "cell": {"a": 3.143, "c": 12.135}, "sites": [["Ti", "2g", 0, 0, 0.3592], ["Ti", "2h", "1/3", "2/3", 0.1706], ["Ge", "1a", 0, 0, 0], ["C", "2i", "2/3", "1/3", 0.263], ["S", "1d", "1/3", "2/3", 0.5]]}}, "values": {"formation_energy_eV_per_atom": -1.149, "energy_above_hull_meV_per_atom": 8, "cohesive_energy_eV_per_atom": 6.25, "band_gap_eV": 0.0, "states_at_fermi_level_per_eV_per_atom": 0.41, "unenhanced_sommerfeld_coefficient_mJ_per_K2_per_mol_of_atoms": 0.96, "density_g_per_cm3": 5.15, "volume_Å3_per_atom": 12.9, "magnetic_order": "none", "dimensions_of_bonding": 3, "is_polar": false, "nearest_neighbours_Å": {"Ti–C": 2.13, "Ti–S": 2.49, "Ti–Ge": 2.75}, "neighbours": {"Ti1": "3 C at 2.15 Å, 3 S at 2.49 Å and 10 Ti (3 at 2.91, 6 at 3.14 and 1 at 3.40 Å) [TiC₃S₃ octahedron, angles 78 to 94°]", "Ti2": "3 C at 2.13 Å, 3 Ge at 2.75 Å and 9 Ti (3 at 2.91 and 6 at 3.14 Å)", "Ge": "6 Ti at 2.75 Å and 6 Ge at 3.14 Å [anticuboctahedron]", "C": "6 Ti (3 at 2.13 and 3 at 2.15 Å)", "S": "6 Ti at 2.49 Å"}, "lowest_mixture_of_other_formulas": [{"formula": "Ti2GeC", "space_group": "P6_3/mmc", "share_of_atoms": 0.5, "formation_energy_eV_per_atom": -0.888, "structure_is_from": "the Materials Project"}, {"formula": "Ti2CS", "space_group": "P6_3/mmc", "share_of_atoms": 0.5, "formation_energy_eV_per_atom": -1.427, "structure_is_from": "the Materials Project"}], "energy_above_that_mixture_meV_per_atom": 8}, "notes_on_the_results": {"notes": ["Through its 3 C and 3 S, Ti1 shares a face with 1 Ti, edges with 9 Ti, and corners with 9 Ti (Ti–C/S–Ti 137 to 179°). Through its 3 C, Ti2 shares edges with 3 Ti, and corners with 9 Ti (Ti–C–Ti 95 to 179°). That count leaves out Ge.", "The formation energy is relative to ω-Ti (lower in r²SCAN than its usual form), diamond Ge, graphite and orthorhombic S₈.", "No lower state came from starting with parallel spins."]}, "run_times": {"relaxation_and_ground_state": ["The learned potential PET-MAD, first guess at the structure, which DFT may not use (8 atoms): 17 s on 4 vCPUs (AMD EPYC).", "r²SCAN single point, 5 runs (8 atoms): from 6 s (363 k-points, light settings) to 16 s (1,024 k-points) on 4 vCPUs (AMD EPYC), summing to 53 s.", "r²SCAN relaxation (8 atoms, 432 k-points, 6 steps): 16 s on 4 vCPUs (AMD EPYC).", "r²SCAN relaxation (8 atoms, 1,024 k-points, 4 steps): 9 s on 16 vCPUs (AMD EPYC).", "r²SCAN single point with band energies (8 atoms, 588 k-points, bands at 204 k-points): 23 s on 4 vCPUs (AMD EPYC).", "Together these used 9.7 vCPU-minutes."]}}